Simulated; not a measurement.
{"formula": "Ca3Pd2Zn2As4", "space_group": "P-3m1", "property": "orbital make-up of the electronic states", "method": {"name": "r²SCAN, with Löwdin's projections of the states", "program": "our DFT code", "known_error": "In our tests on 61 crystals, our DFT code and VASP agreed within 0.05 eV on a centre and 1 point on a share nine times in ten, but another choice of orbitals often changes a share by 10 to 60% of itself, and typically moves a centre by 0.1 eV, or by 0.3 for an early metal's d and 0.7 for a metal's p."}, "notes": ["Our DFT code projects the states on free atoms' orbitals, made orthogonal by Löwdin's method, and our own script averages over energy, so counts and shares are approximate.", "A shell's centre is the mean energy of the middle 80% of its filled states, over all its element's atoms, and its marks are the means around their 10% and 90% points. Its count includes its share of the bonds, so a formally empty shell has one too.", "In our tests against measurement (in arXiv:1505.05245 and arXiv:2007.11150), r²SCAN put the d states of Zn and Cd 1.6 to 3.2 eV too high.", "Energies are from the Fermi level, and states are counted down to −12 eV, or −17 for Zn 3d, As 4s and As 4p. A shell may have gaps between its marks, so its centre is a mean and needn't be a level. Weight in a distant band can pull a mark far out, and the centre too.", "Densities of states are of both spins, and are converged to about 5%, except beside narrow peaks and in dips. Those at the Fermi level are averaged over about 0.1 eV, so beside a steep edge they take in its tail.", "The rest of the states lies in shells that aren't named, such as most elements' outer s, or in no orbital, as between the atoms. Most metals' empty p shells aren't projected on, so their neighbours' counts and shares take in part of that weight.", "The empty d shell of Ca is projected on for the shares, and not for the counts.", "The d shell of Ca is wide enough to take in part of the neighbours' states, so its weight at the Fermi level can be too high."], "structure": {"cell": {"a": 4.199, "c": 15.296}, "sites": [["Ca", "1a", 0, 0, 0], ["Ca", "2c", 0, 0, 0.2725], ["Pd", "2d", "1/3", "2/3", 0.1359], ["Zn", "2d", "1/3", "2/3", 0.56], ["As", "2d", "1/3", "2/3", 0.3912], ["As", "2d", "1/3", "2/3", 0.8619]], "relaxed_in": "r²SCAN", "starting_structure": "a calculated one, made by putting other elements into a structure from the Materials Project or the Crystallography Open Database and relaxing it with the learned potential PET-OMat"}, "values": {"filled_shells": {"Pd 4d": {"electrons_per_atom": 9.4, "centre_eV": -2.99, "lower_mark_eV": -4.6, "upper_mark_eV": -1.2}, "Zn 3d": {"electrons_per_atom": 10.0, "centre_eV": -7.13, "lower_mark_eV": -7.3, "upper_mark_eV": -6.9}, "As 4s": {"electrons_per_atom": 1.7, "centre_eV": -10.87, "lower_mark_eV": -11.5, "upper_mark_eV": -6.6}, "As 4p": {"electrons_per_atom": 4.5, "centre_eV": -2.59, "lower_mark_eV": -4.9, "upper_mark_eV": -0.4}}, "states_at_the_fermi_level_per_eV_per_atom": 0.36, "mean_states_per_eV_per_atom_in_ranges_from_the_fermi_level": {"−1.5 to 0 eV": 0.61, "−0.3 to 0 eV": 0.55, "0 to 0.3 eV": 0.19, "0 to 1.5 eV": 0.11}, "shares_at_the_fermi_level_percent": {"As 4p": 49, "Pd 4d": 30, "Ca 3d": 15, "As 4s": 1, "the rest": 4}, "states_at_the_fermi_level_per_eV_per_atom_of_its_element": {"Ca 3d": 0.2, "Pd 4d": 0.59, "Zn 3d": 0.003, "As 4s": 0.01, "As 4p": 0.48}}, "ground_state": {"method": "r²SCAN", "program": "our DFT code", "energy_above_hull_meV_per_atom": 22, "magnetic_order": "none"}, "notes_on_the_results": {"notes": ["Within 1.5 eV of the Fermi level the density of states, per eV and atom and averaged over about 0.1 eV, is highest (0.80) at −1.20 eV. Within 1.5 eV of the Fermi level it is lowest (0.075) at +1.45 eV."]}, "run_times": {"this_property": ["Our DFT code, r²SCAN single point with density of states, 2 runs (11 atoms, 300 k-points, 1,620-point k-mesh for the density of states): 25 to 28 s each on 16 vCPUs (Intel Xeon).", "Of these, the runs added for the analysis of the shells used 6.7 vCPU-minutes.", "Of these, the runs added for the analysis of the Fermi level used 7.5 vCPU-minutes."]}}